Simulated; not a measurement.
{"formula": "La3CoSb", "space_group": "Pm-3m", "property": "a calculation that gave no result", "of": {"calculation": "magnetocrystalline anisotropy", "settings": {"functional": "r2SCAN", "self-consistent": false}}, "method": {"name": "magnetocrystalline anisotropy, for the crystal as relaxed in r²SCAN+rVV10", "program": "dft"}, "notes": ["The remaining notes are on the crystal's structure and ground state.", "r²SCAN puts the magnetic metals Cr, Fe and Co too low in energy beside many of their compounds, so one that has been made can seem unstable, most of all where that element is among its competing phases."], "caution": "The crystal's structure or ground state is in some doubt; see the notes after the results.", "structure": {"cell": {"a": 5.24}, "sites": [["La", "3c", 0, 0.5, 0.5], ["Co", "1b", 0.5, 0.5, 0.5], ["Sb", "1a", 0, 0, 0]], "relaxed_in": "r²SCAN+rVV10", "starting_structure": "a calculated one from the Alexandria database"}, "ground_state": {"method": "r²SCAN+rVV10", "program": "dft", "energy_above_hull_meV_per_atom": 106, "magnetic_order": "antiferromagnetic"}, "notes_on_the_results": {"notes": ["The anisotropy is not settled, since the spins' response to spin–orbit coupling could not be solved.", "The remaining notes are on the crystal's structure and ground state.", "Another structure of this formula, one from Alexandria in space group Pnma, lies 95 meV per atom below the crystal.", "DFT often gives a metal weak moments that the real one lacks, so this one's may not be real."]}, "run_times": {"this_calculation": ["r²SCAN single point with force-theorem magnetic anisotropy, stopped by an error, 2 runs (10 atoms, 5×5×5 k-mesh, spin-polarised): 19 to 49 s each on 16 vCPUs (Intel Xeon)."]}}